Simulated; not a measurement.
{"formula": "Fe7Si", "space_group": "I4/mmm", "property": "surface energy and work function", "of": {"face": "(1 1 0)", "terminations": ["Fe3Si, with 4 Fe at 1.43 Å beneath it as cut", "4 Fe, with Fe3Si at 1.43 Å beneath it as cut"]}, "method": {"name": "r²SCAN on a slab", "program": "dft", "known_error": "In our r²SCAN tests on four faces of Fe and Ni, work functions were 0.25 to 1.0 eV too low, and Fe's mean surface energy matched measurement; other magnets' are untested."}, "notes": ["The slab was started in the crystal's magnetic order, and no other was tried at the face.", "The surface stress is rough: in our test on one face of a metal, it went from 0.8 to 1.9 N/m with the mesh and the thickness.", "The moments are sizes, for each element's outermost atoms, however deep those lie. Each is within a sphere whose radius is about 0.4 of its atom's shortest bond, so a change in that bond at the face changes the value by that alone.", "The cut breaks 55.9 Fe–Fe (2.44 to 2.86 Å) and 18.6 Fe–Si (2.47 to 2.86 Å) bonds per nm², for the two new faces together.", "The slab's two sides differ, so its energy and stress are their means, and any pair of numbers is in the order of the terminations.", "The slab is bare and stoichiometric. A learned potential (PET-OMat) chose its cut and starting positions, from which r²SCAN relaxed it, with its middle held. A reconstruction may have been missed, and no other thickness was tried.", "The remaining notes are on the crystal's structure and ground state.", "r²SCAN puts the magnetic metals Cr, Fe and Co too low in energy beside many of their compounds, so one that has been made can seem unstable, most of all where that element is among its competing phases.", "r²SCAN can give a metal moments that are too large, or that the real one lacks, and can choose the wrong order."], "structure": {"cell": {"a": 4.049, "c": 11.242}, "sites": [["Fe", "2a", 0, 0, 0], ["Fe", "4e", 0, 0, 0.2533], ["Fe", "8g", 0, 0.5, 0.1256], ["Si", "2b", 0, 0, 0.5]], "relaxed_in": "r²SCAN", "starting_structure": "a guess, made by putting other elements into another crystal's structure, and relaxing or resizing it with learned potentials", "slab": {"atoms": 32, "thickness_A": 11.5, "surface_cell": {"a": 5.73, "b": 6.31, "gamma": 117.0}}}, "values": {"mean_surface_energy_J_per_m2": 2.39, "work_function_eV": [3.77, 3.81], "mean_tensile_surface_stress_averaged_over_directions_N_per_m": 2.4, "outer_atoms_move_out_from_slab_middle_A": [{"Fe": -0.05, "Si": -0.16}, {"Fe": 0.02}], "moment_within_spheres_of_topmost_atoms_μB": [{"Fe": 3.03}, {"Fe": 3.07}], "their_moment_within_spheres_in_the_crystal_μB": [{"Fe": 2.69}, {"Fe": 2.6}]}, "ground_state": {"method": "r²SCAN", "program": "dft", "energy_above_hull_meV_per_atom": 4, "magnetic_order": "ferromagnetic"}, "run_times": {"this_property": ["The learned potential PET-OMat, first guess at the structure, which DFT may not use (8 atoms): 9 s on 4 vCPUs (AMD EPYC).", "The learned potential PET-OMat, screening and relaxations of candidate slabs, 3 runs (at most 96 atoms): from 32 s (1 face) to 2.9 min (14 faces) on 16 vCPUs, summing to 4.2 min.", "r²SCAN relaxation in a fixed cell, 4 runs (spin-polarised, cell with vacuum): from 24 s (16 atoms, 81 k-points, 4 steps) to 3.3 min (48 atoms, 36 k-points, 5 steps) on 16 vCPUs, summing to 6.7 min.", "r²SCAN single point, 8 runs (spin-polarised): from 18 s (16 atoms, 196 k-points, cell with vacuum) to 96 s (48 atoms, 70 k-points, cell with vacuum) on 16 vCPUs, summing to 7.7 min.", "Together these used 5.0 vCPU-hours.", "These runs were for 4 cuts of its faces together."]}}